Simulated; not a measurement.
{"formula": "ScInS3", "space_group": "Cmc2_1", "property": "point defect", "of": {"defect": "Mg on Sc's site"}, "method": {"name": "HSE06 supercell at one k-point, with the atoms held where r²SCAN+rVV10 left them after a search in PBEsol, and corrected for its size", "program": "VASP 6.6.1, with our DFT code for the band gap and the permittivities, and pydefect 0.10.1 for the correction", "known_error": "Only two deep acceptors' levels were checked, which were 0.06 and 0.13 eV deeper than measured; it binds localised holes less deeply than our study in r²SCAN, by up to 2 eV in the widest gaps."}, "notes": ["Charges from +1 to −1 were calculated, in a supercell of 50 atoms whose images lie 10.0 Å apart. There, at one mean-value k-point, away from Γ, VASP relaxed ten defect structures with PBEsol, and then, with r²SCAN+rVV10, the best at each charge that the defect held. A relaxation stops, often at its first step in the second functional, once it is predicted to gain under 4 meV more in the first or 8 meV in the second, and that gain is counted. One that runs out of steps may have up to 50 meV left. The size correction (after Kumagai and Oba) uses a static permittivity of 7.9 to 15.0 by axis.", "This Mg has no valence electron left to give once the defect's charge is −1, so at +1 the further holes are on the host's atoms. Only the nearest neighbours are listed, so longer bonds may be left out.", "The remaining notes are on the crystal's structure and ground state.", "The gap in r²SCAN+rVV10 is typically 20 to 30% too narrow, by our tests."], "caution": "Some of these results are doubtful; see the notes after them.", "values": {"host_band_gap_eV": 2.67, "stable_charges": [1, -1], "transition_levels": [{"charges": "+1/-1", "above_valence_band_eV": 0.3, "below_conduction_band_eV": 2.38}]}, "structure": {"cell": {"a": 3.87, "b": 19.009, "c": 6.332}, "sites": [["Sc", "4a", 0, 0.1698, 0], ["In", "4a", 0, 0.3897, 0.0615], ["S", "4a", 0, 0.0602, 0.7466], ["S", "4a", 0, 0.2738, 0.2669], ["S", "4a", 0, 0.3924, 0.682]], "relaxed_in": "r²SCAN+rVV10", "starting_structure": "a calculated one from the Alexandria database"}, "ground_state": {"method": "r²SCAN+rVV10", "program": "our DFT code", "energy_above_hull_meV_per_atom": 52, "magnetic_order": "none"}, "notes_on_the_results": {"notes": ["VASP then ran HSE06 on three of the defect's structures and on the perfect cell, with the atoms held. Those are the states that were stable in r²SCAN or might become so, and the hybrid hasn't tested any other charge. The valence-band top is the perfect cell's highest level, moved by r²SCAN's step from its k-point to the true top, and the gap of 2.7 eV is HSE06's by our DFT code.", "As the Fermi level rises through the gap, the defect's charge goes from +1 to −1. (+1/−1) lies 0.30 eV above the valence-band top and 2.38 eV below the conduction-band bottom. It takes more than one electron at once (negative U), and there the charge 0 lies 0.23 eV higher.", "Counting from the valence-band top, the study from r²SCAN+rVV10's energies, in the same gap, has (+1/0) at 0.06 eV; (0/−1) at 0.25 eV. That study's energy at a charge of 0 isn't plain r²SCAN's, whose self-interaction tends to spread a carrier. The trapped hole's energy is taken from its orbital, as calculated in the same structure without that carrier.", "At a charge of −1, it has 6 S at 2.56 to 2.71 Å, where Sc had 6 S at 2.54 to 2.66 Å. At a charge of +1, it has 6 S at 2.48 to 2.77 Å, where Sc had 6 S at 2.54 to 2.66 Å, and lies 0.4 Å off the site, and one S atom has moved 1.0 Å off its site, and two S have formed a bond of 2.13 Å.", "HSE06 often makes so wide a gap too narrow, by a few tenths of an eV or, in the widest, by over 2 eV, so levels may lie further from one edge or both than is given, and one just inside the true gap may be missed."]}, "run_times": {"this_property": ["Our DFT code, r²SCAN single point, 2 runs (10 atoms): 6 s (36 k-points) and 12 s (200 k-points) on 4 vCPUs (AMD EPYC).", "Our DFT code, r²SCAN single point with band energies, 2 runs (10 atoms, 36 k-points): 6 s (bands at 14 k-points) and 23 s (bands at 62 k-points) on 4 vCPUs (AMD EPYC).", "Our DFT code, HSE06 single point with band energies (10 atoms, 36 k-points, bands at 1 k-point): 43 s on 16 vCPUs (AMD EPYC).", "Our DFT code, r²SCAN single point with band energies (10 atoms, 135 k-points, bands at 4 k-points): 14 s on 4 vCPUs (AMD EPYC).", "Our DFT code, r²SCAN DFPT Γ-point phonons, permittivity and Born charges with their ground state (10 atoms, 60 k-points, further k-points of its own for the field's response): 54 s on 16 vCPUs (AMD EPYC).", "pydefect, finite-size charge corrections, 19 runs: 2 to 4 s each on 4 vCPUs (AMD EPYC), summing to 52 s.", "Its runs, timed or not, include those on the perfect crystal, and the semilocal search for the defect's structures."]}}